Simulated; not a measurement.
{"formula": "Na14LiBa14N6", "space_group": "Fm-3m", "property": "surface energy and work function", "of": {"face": "(1 1 1)", "terminations": ["3 Na, with Ba at 0.22 Å beneath it as cut", "3 Na, with 3 Na at 1.79 Å and Ba at 2.01 Å beneath it as cut"]}, "method": {"name": "r²SCAN on a slab", "program": "dft", "known_error": "In our r²SCAN tests, work functions were 0.2 eV too low on average and up to 0.7 (37 faces of 16 crystals), and five elements' mean surface energies within 21% of measurement; compounds' are untested."}, "notes": ["The surface stress is rough: in our test on one face of a metal, it went from 0.8 to 1.9 N/m with the mesh and the thickness.", "The cut breaks 4.3 Na–Ba (4.17 Å) and 4.3 Na–Na (3.66 Å) bonds per nm², besides 13.0 Na–Ba (4.42 to 4.52 Å) contacts, for the two new faces together.", "The slab's two sides differ, so its energy and stress are their means, and any pair of numbers is in the order of the terminations.", "The slab is bare and stoichiometric. A learned potential (PET-OMat) chose its cut and starting positions, from which r²SCAN relaxed it, with its middle held. A reconstruction may have been missed, and no other thickness was tried."], "caution": "Some of these results are doubtful; see the notes after them.", "structure": {"cell": {"a": 17.907}, "sites": [["Na", "24d", 0, 0.25, 0.25], ["Na", "32f", 0.3272, 0.3272, 0.3272], ["Li", "4a", 0, 0, 0], ["Ba", "24e", 0.2832, 0, 0], ["Ba", "32f", 0.1019, 0.1019, 0.1019], ["N", "24e", 0.1464, 0, 0]], "relaxed_in": "r²SCAN", "starting_structure": "a calculated one from the Materials Project", "slab": {"atoms": 35, "thickness_A": 10.3, "surface_cell": {"a": 12.66, "b": 12.66, "gamma": 120.0}}}, "values": {"mean_surface_energy_J_per_m2": 0.2, "work_function_eV": [2.45, 2.51], "mean_tensile_surface_stress_averaged_over_directions_N_per_m": 0.1, "outer_atoms_move_out_from_slab_middle_A": [{"Na": 0.09}, {"Na": 0.16}]}, "ground_state": {"method": "r²SCAN", "program": "dft", "energy_above_hull_meV_per_atom": 0, "magnetic_order": "none"}, "notes_on_the_results": {"notes": ["The atoms of so soft a crystal can stay where the learned potential left them, with forces under the limit, so the outer atoms' moves are unsure.", "Another cut of this face gives 0.2 J/m², as the mean of its two sides."]}, "run_times": {"this_property": ["The learned potential PET-OMat, first guess at the structure, which DFT may not use (35 atoms): 9 s on 4 vCPUs (Intel Xeon).", "The learned potential PET-OMat, screening and relaxations of candidate slabs, 3 runs (at most 112 atoms): from 64 s (1 face) to 4.9 min (8 faces) on 16 vCPUs (AMD EPYC), summing to 7.3 min.", "r²SCAN relaxation in a fixed cell, 6 runs (9 k-points, cell with vacuum): from 83 s (70 atoms, 4 steps) to 5.1 min (70 atoms, 6 steps) on 16 vCPUs (Intel Xeon), summing to 17 min.", "r²SCAN single point, 9 runs: from 47 s (35 atoms, 25 k-points, cell with vacuum) to 7.0 min (35 atoms, 220 k-points) on 16 vCPUs (Intel Xeon), summing to 28 min.", "Together these used 14 vCPU-hours.", "These runs were for 6 cuts of its faces together."]}}